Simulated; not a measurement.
{"formula": "Mg3Pd2Ga9", "space_group": "Immm", "property": "electric field gradients and quadrupole couplings", "method": {"name": "r²SCAN", "program": "our DFT code", "known_error": "In our tests on 74 crystals, 83 quadrupole couplings of various elements lay typically 10% from the measured ones, and within 25% four times in five, though small ones can be far off."}, "notes": ["The gradients are for atoms at rest. Vzz is the tensor's principal value of largest size. A coupling is the size of eQVzz/h, for the isotope's tabulated quadrupole moment Q (Stone, IAEA, INDC(NDS)-0833, 2021). A site's number counts its element's sites in the structure's order.", "The gradient at Pd is what is left of large parts that cancel. In our repeats of gradients over 0.3 × 10²¹ V/m² that passed our other checks, our DFT code's and VASP's sizes differed by over a quarter at 3 of 36 sites of Pd and 12 of 55 of Pt."], "caution": "Some of these results are doubtful; see the notes after them.", "values": {"sites": {"Mg1": {"Vzz_1e21_V_per_m2": 0.75, "asymmetry": 0.1, "isotope": "25Mg", "quadrupole_coupling_size_MHz": 3.63, "highest_NQR_line_MHz": 1.09}, "Mg2": {"Vzz_1e21_V_per_m2": -0.6, "asymmetry": 0.19, "isotope": "25Mg", "quadrupole_coupling_size_MHz": 2.91, "highest_NQR_line_MHz": 0.866}, "Pd": {"Vzz_1e21_V_per_m2": 1.86, "asymmetry": 0.23, "isotope": "105Pd", "quadrupole_coupling_size_MHz": 29.6, "highest_NQR_line_MHz": 8.8}, "Ga1": {"Vzz_1e21_V_per_m2": 6.13, "asymmetry": 0.25, "Vzz_axis": "along c", "isotope": "69Ga", "quadrupole_coupling_size_MHz": 25.3, "highest_NQR_line_MHz": 12.8}, "Ga2": {"Vzz_1e21_V_per_m2": 2.6, "asymmetry": 0.78, "Vzz_axis": "at 80° to its shortest bond (to Ga)", "isotope": "69Ga", "quadrupole_coupling_size_MHz": 10.8, "highest_NQR_line_MHz": 5.9}, "Ga3": {"Vzz_1e21_V_per_m2": 1.64, "asymmetry": 0.93, "Vzz_axis": "towards a neighbouring Ga", "isotope": "69Ga", "quadrupole_coupling_size_MHz": 6.77, "highest_NQR_line_MHz": 3.84}}}, "structure": {"cell": {"a": 4.116, "b": 9.779, "c": 11.855}, "sites": [["Mg", "2a", 0, 0, 0], ["Mg", "4i", 0, 0, 0.3015], ["Pd", "4h", 0, 0.1677, 0.5], ["Ga", "2d", 0.5, 0, 0.5], ["Ga", "8l", 0, 0.2858, 0.1408], ["Ga", "8l", 0, 0.3715, 0.3516]], "relaxed_in": "r²SCAN", "starting_structure": "a calculated one from the Alexandria database"}, "ground_state": {"method": "r²SCAN", "program": "our DFT code", "energy_above_hull_meV_per_atom": 18, "magnetic_order": "none"}, "notes_on_the_results": {"notes": ["At Ga2, a coarser mesh of k-points changes the gradient by 7%.", "At Ga3, a coarser mesh of k-points changes the gradient by 7%.", "By Löwdin's projections, Ga1's p orbital along the axis of Vzz holds 0.76 electrons, and the two across it 0.86 each on average; Ga2's p orbital along the axis of Vzz holds 0.69 electrons, and the two across it 0.83 each on average; Ga3's p orbital along the axis of Vzz holds 0.84 electrons, and the two across it 0.86 each on average. These counts move charge from anions to cations, so they compare only between sites with like neighbours, and to about 0.03 electron. In our tests an imbalance of under 0.2 electron followed the gradient poorly.", "At Mg1, Mg2 and Pd, a coarser mesh of k-points may change the gradient by up to a quarter, or by 0.04 × 10²¹ V/m² where it is small.", "Where the asymmetry is near 1, Vzz's sign and axis say little."]}, "run_times": {"this_property": ["Our DFT code, r²SCAN single point with electric field gradients, 2 runs (14 atoms): 11 s (375 k-points) and 22 s (864 k-points) on 16 vCPUs (AMD EPYC).", "Our DFT code, r²SCAN single point (14 atoms, 375 k-points): 19 s on 16 vCPUs (AMD EPYC).", "Together these used 14 vCPU-minutes."]}}